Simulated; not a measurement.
{"series": "The intrinsic stacking fault on (1 1 1) in fcc Pt, by normal strain", "what_changes": "the normal strain", "about": "These values are gathered from the members' own records, and the series may have further members that aren't given here. A pair of members is compared in the methods that have both. The methods disagree on it if two put it in opposite orders, each by more than any stated margin, and it's otherwise too close to tell if one is within that margin. Signs are counted likewise. A percentage is null where the mean size is within the margin. Agreement between methods doesn't show that they're right.", "quantities": [{"quantity": "the fault's energy, in mJ/m²", "methods_and_checks": [{"for": ["−3% of normal strain", "+3% of normal strain"], "about": "r²SCAN relaxed a member in the DFT code, with plane waves and PAW, and any other functional is a single point on that structure, scaled to its own volume but for HSE06 and TASK. The strain lies along the normal, with the plane's lattice held. Every functional's energy is at r²SCAN's constant normal stress, and counts the work done against that, which is most of the strain's effect, so their agreement on it says little. Against measured intrinsic faults in eight fcc metals, three of them from compilations, the median error was 7% (11 mJ/m²) in r²SCAN, 9% in PBEsol and 21% in RPBE. Other stackings weren't checked, nor any hcp metal but Co. The effect of strain or of carriers hasn't been checked against measurements."}, {"for": ["none"], "about": "r²SCAN relaxed a member in the DFT code, with plane waves and PAW, and any other functional is a single point on that structure, scaled to its own volume but for HSE06 and TASK. Against measured intrinsic faults in eight fcc metals, three of them from compilations, the median error was 7% (11 mJ/m²) in r²SCAN, 9% in PBEsol and 21% in RPBE. Other stackings weren't checked, nor any hcp metal but Co."}], "members": [{"member": "−3% of normal strain", "r2SCAN": 436.0, "PBEsol": 407.0, "RPBE": 371.0, "LDA": 419.0}, {"member": "none", "r2SCAN": 336.0, "PBEsol": 322.0, "RPBE": 280.0, "LDA": 335.0}, {"member": "+3% of normal strain", "r2SCAN": 247.0, "PBEsol": 249.0, "RPBE": 197.0, "LDA": 264.0}], "agreement": {"margin": 2.0, "all methods": {"on_each_member's_sign": {"agree": 3, "disagree": 0}, "on_each_pair's_order": {"agree": 3, "disagree": 0}}, "PBEsol against r2SCAN": {"on_each_member's_sign": {"agree": 3, "disagree": 0}, "on_each_pair's_order": {"agree": 3, "disagree": 0}, "mean_difference": -13.7, "mean_absolute_difference_as_percent_of_the_mean_size": 4.4, "mean_absolute_difference_in_changes_between_members_as_percent_of_their_mean_size": 16.4}, "RPBE against r2SCAN": {"on_each_member's_sign": {"agree": 3, "disagree": 0}, "on_each_pair's_order": {"agree": 3, "disagree": 0}, "mean_difference": -57.0, "mean_absolute_difference_as_percent_of_the_mean_size": 16.8, "mean_absolute_difference_in_changes_between_members_as_percent_of_their_mean_size": 7.9}, "LDA against r2SCAN": {"on_each_member's_sign": {"agree": 3, "disagree": 0}, "on_each_pair's_order": {"agree": 3, "disagree": 0}, "mean_difference": -0.333, "mean_absolute_difference_as_percent_of_the_mean_size": 3.4, "mean_absolute_difference_in_changes_between_members_as_percent_of_their_mean_size": 18.0}}}]}